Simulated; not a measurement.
{"formula": "Rb2BaNb2O7", "space_group": "C2/m", "property": "effective masses", "method": {"name": "r²SCAN without spin–orbit coupling or phonons, as the bare bands' conductivity masses, averaged over each edge's carriers at 300 K", "program": "The DFT code and BoltzTraP2 26.3.1", "known_error": "We have no test on bands as narrow as its holes', whose masses depend strongly on the functional, and whose real carriers often hop as small polarons, while in our tests the electrons' masses of 12 semiconductors were 8% off HSE06's."}, "notes": ["A carrier's mass is the harmonic mean over directions.", "The distance to the next band is the least at one k-point, among the states within 0.1 eV of the edge.", "Values are capped at 50 mₑ. A heavier mass is only rough, and the interpolation's noise can make it far too light.", "Coordinates of k are in the reciprocal axes of the conventional cell.", "The remaining notes are on the crystal's structure and ground state.", "The gap in r²SCAN is typically 20 to 30% too narrow, by our tests."], "structure": {"cell": {"a": 5.737, "b": 5.732, "c": 11.656, "beta": 104.03}, "sites": [["Rb", "4i", 0.1939, 0, 0.3838], ["Ba", "2a", 0, 0, 0], ["Nb", "4i", 0.3934, 0, 0.8094], ["O", "2b", 0, 0.5, 0], ["O", "4i", 0.3278, 0, 0.6472], ["O", "8j", 0.1669, 0.2496, 0.823]], "relaxed_in": "r²SCAN", "starting_structure": "a calculated one from the Open Quantum Materials Database"}, "values": {"electron_mass_mₑ": 0.61, "electron_masses_by_direction_mₑ": {"along a": 0.38, "along b": 0.44, "normal to the ab plane": "over 50"}, "electron_density_of_states_mass_mₑ": 1.4, "effective_density_of_conduction_states_at_300_K_per_cm3": 4e+19, "conduction_bottom_at": "Γ", "distance_to_the_next_conduction_band_eV": 0.06, "hole_mass_mₑ": 3.9, "hole_masses_by_direction_mₑ": {"along a": 2.6, "along b": 2.6, "normal to the ab plane": "over 50"}, "hole_density_of_states_mass_mₑ": 6.7, "effective_density_of_valence_states_at_300_K_per_cm3": 4.3e+20, "valence_top_at": "zone-boundary point k = (1, 0, −0.5)", "distance_to_the_next_valence_band_eV": 0.0}, "ground_state": {"method": "r²SCAN", "program": "dft", "energy_above_hull_meV_per_atom": 0, "magnetic_order": "none"}, "notes_on_the_results": {"notes": ["Electrons, whose edge lies at Γ: 0.38 mₑ along a, 0.44 along b and 8900 normal to the ab plane, with a harmonic mean of 0.61. Their density-of-states mass, with all bands and valleys, is 1.37 mₑ. At the edge's own wavevector, the next band lies 0.07 eV higher. Among the states within 0.1 eV of the edge, that vertical distance falls to about 0.06 eV.", "Holes, whose edge lies at the zone-boundary point k = (1, 0, −0.5): 2.60 mₑ along a, 2.63 along b and 200 normal to the ab plane, with a harmonic mean of 3.90. Their density-of-states mass, with all bands and valleys, is 6.68 mₑ. At the edge's own wavevector, the next band lies 0.02 eV lower. Among the states within 0.1 eV of the edge, that vertical distance falls to zero."]}, "run_times": {"this_property": ["r²SCAN single point with band energies, 2 runs (12 atoms, 48 k-points): 18 s (bands at 86 k-points) and 18 s (bands at 1 k-point) on 4 vCPUs (Intel Xeon).", "r²SCAN single point with band energies, 4 runs (12 atoms, 48 k-points): from 10 s to 37 s (both of those: bands at 320 k-points) on 16 vCPUs (Intel Xeon), summing to 77 s.", "BoltzTraP2, band interpolation and Boltzmann transport (12 atoms, 6 bands, 599 irreducible k-points): 8 s on 4 vCPUs (AMD EPYC).", "Together these used 23 vCPU-minutes."]}}